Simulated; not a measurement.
{"formula": "Ba5Ta4O15", "space_group": "P-3m1", "property": "point defect", "of": {"defect": "K on Ba's site", "site": ["Ba", "1a", 0, 0, 0]}, "method": {"name": "r²SCAN supercell at one k-point, searched from several starting structures in PBEsol, corrected for its size, and set against HSE06's band edges", "program": "VASP 6.6.1, with our DFT code for the band edges and the permittivity, and pydefect 0.10.1 for the correction", "known_error": "Twenty-four acceptors' levels were 0.26 eV from measured ones on average, and mostly too deep, and localised holes were up to 0.8 eV too deep; formation energies were 0.5 eV off for Schottky and Frenkel pairs, nearly all in halides, and a like calculation of neutral oxygen vacancies was 0.8 eV off."}, "notes": ["Charges from +1 to −1 were calculated, in a supercell of 72 atoms whose images lie 10.0 Å apart. There, at one mean-value k-point, away from Γ, VASP relaxed nine defect structures with PBEsol, and then, with r²SCAN, the best at each charge that the defect held. A relaxation stops, often at its first step in the second functional, once it is predicted to gain under 4 meV more in the first or 8 meV in the second, and that gain is counted. One that runs out of steps may have up to 50 meV left. The size correction (after Kumagai and Oba) uses a static permittivity of 19 to 49 by axis. Of three sites it is on the one that is lowest at a charge of −1, by 0.22 and 0.29 eV in PBEsol. Its other charges were started only there, and on another site its levels may differ.", "Only the nearest neighbours are listed, so longer bonds may be left out. In such a compound of Ta, HSE06's gap may be too wide as well as too narrow, and the levels' depths err with it. The edges' error also passes into the formation energies of charged states, and of those with a shallow or localised carrier.", "The remaining notes are on the crystal's structure and ground state.", "In a wide-gap oxide of Ti, V, Nb, Ta, Mo or W, the gap in r²SCAN is typically 0 to 15% below the measured edge of absorption, by our tests.", "With spin–orbit coupling a gap in r²SCAN is usually too narrow, so it needn't be nearer the real one than the gap without."], "values": {"host_band_gap_eV": 4.53, "stable_charges": [0, -1], "further_charges_may_be_stable": true, "transition_levels": [{"charges": "0/-1", "above_valence_band_eV": 0.83, "below_conduction_band_eV": 3.69, "kind": "hole localised at the defect"}], "formation_energy_with_fermi_level_at_valence_band_top_eV": {"+1": 2.31, "0": 1.4, "-1": 2.24}, "formation_energy_with_fermi_level_in_mid_gap_eV": -0.03, "growth_for_these_energies": {"favours_the_defect": "most", "chemical_potentials_from_elements_at_0_K_eV": {"K": -2.48, "Ba": -5.52}, "in_equilibrium_with": ["O₂ gas at 1000 K and 1 bar", "solid KTaO₃ from the Materials Project", "solid K₂BaTa₂O₇ from OQMD"]}, "unpaired_electrons": {"0": 1, "-1": 0}, "capture_of_a_carrier": {"charge_before": 0, "captures": "electron", "zero_phonon_line_eV": 3.69, "relaxation_energy_eV": 1.32, "mean_phonon_energy_meV": 48, "huang_rhys_factor": 27.5, "classical_barrier_to_nonradiative_capture_eV": 1.07, "emission_peak_if_radiative_eV": 2.37, "emission_width_at_300_K_eV": 0.69}}, "structure": {"cell": {"a": 5.8, "c": 11.85}, "sites": [["Ba", "1a", 0, 0, 0], ["Ba", "2d", "1/3", "2/3", 0.2114], ["Ba", "2d", "1/3", "2/3", 0.5681], ["Ta", "2c", 0, 0, 0.3137], ["Ta", "2d", "1/3", "2/3", 0.8962], ["O", "3e", 0.5, 0, 0], ["O", "6i", 0.1633, 0.8367, 0.3859], ["O", "6i", 0.1689, 0.8311, 0.8093]], "relaxed_in": "r²SCAN", "starting_structure": "a measured one from the Crystallography Open Database"}, "ground_state": {"method": "r²SCAN", "program": "our DFT code", "energy_above_hull_meV_per_atom": 0, "magnetic_order": "none"}, "notes_on_the_results": {"notes": ["Aligned by the mean electrostatic potential, HSE06's valence-band top lies 0.70 eV below r²SCAN's, and its conduction-band bottom 0.24 eV above r²SCAN's, whose gap is 3.58 eV with the supercell's settings. These values leave out spin–orbit coupling, which narrows the ground state's gap by 0.11 eV. Unless it is said below, a deep level stays put while those edges move, so its depth changes by that edge's shift.", "At the level (0/−1) the hole is localised on a pair of O that were 2.84 Å apart. Its energy is taken from the orbital that it empties, in the distorted cell with that orbital filled, since r²SCAN would spread it out, and moves with the valence-band top from r²SCAN to HSE06. It isn't known whether the defect can turn positive, since no starting structure put a second hole into the first one's distortion.", "At a charge of −1, it has 12 O at 2.86 to 2.93 Å, where Ba had 12 O at 2.83 to 2.90 Å. At a charge of 0 the defect has the localised hole. It is shared by two O, which close from 2.84 to 2.52 Å and hold 59% and 29% of its orbital.", "At a charge of 0 the defect can capture an electron from the conduction-band bottom, which frees 3.69 eV. The atoms then move, by 3.6 amu^½ Å in mass-weighted distance, and give 1.32 eV to phonons, so the emission peaks at 2.37 eV. Of that relaxation, 0.27 eV is the correction for the cell's size, mostly for the ions' polarisation beyond it. The motion and its forces are only those within the cell. By the forces that set off that motion, the phonons' mean energy is 48 meV, and so the Huang–Rhys factor is 27. That makes the band 0.59 eV wide at half its height in the cold, and 0.69 eV at 300 K. The two states' parabolas cross 1.1 eV up, which is the classical barrier to capture without light. Any error in HSE06's gap passes into these energies. Stiff modes rule the phonons' mean energy, so the Huang–Rhys factor is a lower bound. The electron is taken from its band's edge, though by this method it first traps itself in this crystal, by perhaps 0.23 eV, which would lower the zero-phonon line by as much. In our tests in GaN, this method's emission peaks were 0.15 to 0.9 eV too low.", "By this method a hole also traps itself in the perfect crystal, by 0.68 eV, so no more than the rest of its depth binds it to the defect.", "O₂ is taken as no richer than at 1000 K and 1 bar, and all else is at 0 K. With the Fermi level less than 2.29 eV below the conduction-band bottom its energy is below zero, so it would form until it had pushed the Fermi level back."]}, "run_times": {"this_property": ["Our DFT code, HSE06 single point with band energies (24 atoms, 36 k-points, bands at 1 k-point): 71 s on 16 vCPUs (AMD EPYC).", "Our DFT code, r²SCAN single point with band energies (24 atoms, 75 k-points, bands at 4 k-points): 15 s on 4 vCPUs (AMD EPYC).", "Our DFT code, r²SCAN DFPT Γ-point phonons, permittivity and Born charges with their ground state (24 atoms, 36 k-points, further k-points of its own for the field's response): 56 s on 16 vCPUs (AMD EPYC).", "pydefect, finite-size charge corrections, 13 runs: 2 to 4 s each on 4 vCPUs, summing to 30 s.", "Its runs, timed or not, include those on the perfect crystal, and any on an element, but not those behind its hull of competing phases."]}}